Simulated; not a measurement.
{"formula": "SrRhZn3", "space_group": "P4/nmm", "property": "barrier to an atom's migration", "of": {"atom": "Zn", "mechanism": "interstitial", "path": "the easiest that leads in all three directions"}, "method": {"name": "r²SCAN in a supercell, on paths from nudged elastic bands in the learned potential PET-MAD", "program": "The DFT code, with UPET 0.3.1 and ASE 3.30 for the paths", "known_error": ""}, "notes": ["The barrier is the least energy, above the lowest form of one isolated interstitial, at which the hops that were found join into one network in three directions. The energy to make the interstitial, its binding to other defects, and zero-point motion are left out.", "The supercell has 80 atoms and repeats every 12.8 Å, with the crystal's lattice held. The interstitial is neutral, since the crystal is a metal.", "The potential's own figures and the hops' lengths come from structures that the learned potential PET-MAD relaxed and DFT didn't. The potential was trained on r²SCAN.", "An element's sites are numbered in the order in which the structure lists them.", "The search follows a limited number of forms and hops, and can miss a lower path.", "Fixed settings of the search for hops, unless a run says otherwise: BFGS relaxes the defect's forms to 0.015 eV/Å or for 150 steps, whichever comes first. Each hop is first relaxed halfway along, in up to 5 of the roomiest ways past the atoms in between. Only hops that may bear on a barrier, and a few more, get a band, by one of those ways. Another way gets one only if its middle lies below that band's top, so a lower way can be missed. A band starts with 5 to 9 images between its ends, and has springs of 1 eV/Å² and the improved tangent. FIRE moves it to 0.3 eV/Å or for 25 steps, and then, with its top image climbing and looser limits for the others, to 0.04 eV/Å or for 80 steps. A band that passes a resting place is split there. A top image that hasn't settled is then moved on its own, by BFGS. A hop is given up if its ends relax to other places, if over 0.12 eV/Å is left on its top image, or if an atom jumps over 2.2 Å between images. In a larger cell BFGS relaxes each form and saddle to 0.01 eV/Å or for 110 steps, with a saddle kept from moving along its unstable mode, or along its band if none is found. It counts as lost there if its fastest atom's distance to one of its 4 nearest neighbours changes by over 0.3 Å. Any band still running 120 minutes into the search is stopped, and so is any relaxation at 180 minutes.", "Fixed settings of the denser bands in PET-MAD: up to 12 hops that still have no saddle, and may decide the easiest path or the barrier that was asked for, get such bands from two starts, and keep the lower. Those have 7 to 35 images between their ends, whatever number the run has set, and springs of 5 eV/Å². FIRE moves them whole for up to 250 steps, and only then do their top images climb, by BFGS. They are given up 220 minutes into the search, and in this potential the search's other two limits on time are 180 minutes longer than usual.", "Fixed settings of DFT's correction of a hop: it takes up to 10 quasi-Newton steps, which start from the potential's force constants and move no atom over 0.2 Å. They end once the next is predicted to change the energy by under 0.02 eV, or 0.06 after the last that is allowed, and that change is added. A saddle whose first forces reach 0.15 eV/Å (rms) is also tested by a step off it, if any step is left."], "caution": "Some of these results are doubtful; see the notes after them.", "structure": {"origin_choice": 2, "cell": {"a": 6.386, "c": 5.05}, "sites": [["Sr", "2a", 0.75, 0.25, 0], ["Rh", "2c", 0.25, 0.25, 0.3121], ["Zn", "2c", 0.25, 0.25, 0.8219], ["Zn", "4e", 0, 0, 0.5]], "relaxed_in": "r²SCAN", "starting_structure": "a calculated one from the Open Quantum Materials Database"}, "values": {"barrier_in_all_three_directions_eV": 1.08, "hops_calculated_in_DFT": [{"between": "form A and form A", "length_Å": 3.19, "direction": "along a", "saddle_above_the_lowest_form_eV": 0.82}, {"between": "form A and form B", "atoms_move_by_Å": [2.78, 1.18], "saddle_above_the_lowest_form_eV": 1.08}, {"between": "form A and form A", "atoms_move_by_Å": [2.53, 2.52], "saddle_above_the_lowest_form_eV": 1.34}], "neighbours_of_the_atom_that_moves_farthest": {"at_the_limiting_saddle": "2 Zn at 2.29 to 2.42 Å and 2 Rh at 2.46 to 2.61 Å", "nearest_other_atom_there": "Sr at 2.78 Å"}, "by_the_learned_potential_alone": {"barrier_in_all_three_directions_without_size_correction_eV": 1.01, "energies_along_the_limiting_hop_without_size_correction_eV": [0.03, 0.2, 0.56, 0.9, 1.01, 0.64, 0.41], "limiting_hop_bows_by_Å": 0.3}}, "ground_state": {"method": "r²SCAN", "program": "dft", "energy_above_hull_meV_per_atom": 4, "magnetic_order": "none"}, "notes_on_the_results": {"notes": ["As the potential relaxes it in this supercell, without DFT, the interstitial can rest in several forms. Form A is at (0.00, 0.00, 0.00), with 4 Zn at 2.52 to 2.60 Å, 2 Rh at 2.57 Å and 2 Sr at 2.83 Å. Form B, which is 0.39 eV higher, is a pair of Zn atoms 2.36 Å apart, in place of one on a site of Zn2.", "The barrier isn't corrected for the strain between the defect and its periodic copies, which is often worth 0.1 eV. The potential's correction, from a cell of 320 atoms (18.1 Å), wasn't applied, since the potential misses r²SCAN's energy for a form or saddle here by over 0.2 eV. With the larger cell's energies, the potential's own barrier would go from 1.01 to 0.81 eV. No elastic band was run there, and its forms and saddles were only relaxed again, so one of them may have turned into another.", "On the potential's interstitial and saddle, r²SCAN found forces of 0.05 eV/Å (rms). Relaxing them in r²SCAN moved atoms by up to 0.22 Å. That took 3 steps for the interstitial and 3 steps for the saddle.", "Of 15 candidate hops, the potential has a finished band for 11. The search dropped 4 of the 15 beforehand, for lying over about 5 eV halfway or for sliding to another resting place. With no correction for the cell's size, it has the limiting hop's top at 1.01 eV. The lowest hops that this calculation left to the potential are one from form B to form B, in which 3 atoms move together, by 1.52, 1.19 and 1.18 Å, with its top at 0.58 eV; one from form A to form A, in which 2 atoms move together, by 2.42 and 2.42 Å, at 0.94 eV; another from form A to form A, in which 2 atoms move together, by 2.42 and 2.42 Å, at 1.12 eV.", "The easiest path, which crosses the crystal in the ab plane, takes 0.82 eV, by a calculation that rests partly on structures which only the potential relaxed. The search sought no hop to a further resting place, which the potential alone puts 0.91 eV above the lowest form in the cell of 80 atoms. That is below the potential's own top for the 0.82 eV hop, so a path by way of it might be lower.", "In the supercell the potential has 0.58 eV for the saddle that limits its own easiest path, and on the same structures, with no atom moved, a second potential, PET-OMat, has 0.55 eV."]}, "run_times": {"this_property": ["The learned potential PET-MAD, relaxations and nudged elastic bands for an interstitial's hops, then single points of the smaller cell in PET-OMat (81 atoms, at least 11 paths, minima and saddles relaxed again with 321 atoms): 52 min on 16 vCPUs (AMD EPYC).", "The learned potential PET-MAD, finite-difference Hessian to precondition DFT's steps, 4 runs (81 atoms): 58 to 69 s each on 4 vCPUs, summing to 4.2 min.", "r²SCAN single point, 13 runs (81 atoms, 32 k-points): 68 s to 6.1 min each on 16 vCPUs, summing to 34 min.", "Together these used 23 vCPU-hours."]}}